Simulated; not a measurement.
{"defect": "interstitial O", "place": "0.1 Å into the amorphous HfO₂ from interface 2, amorphous InGaZn₄O₇ over amorphous HfO₂", "stack": "amorphous HfO₂ on amorphous InGaZn₄O₇", "series": ["interstitial O in a stack of amorphous HfO₂ on amorphous InGaZn₄O₇, by its depth at interface 2, amorphous InGaZn₄O₇ over amorphous HfO₂"], "model": "The clean cell has 263 atoms and is 11.0 × 11.0 Å in the plane. It repeats 14 Å of amorphous InGaZn₄O₇ and 12 Å of amorphous HfO₂, with no vacuum. The periodic stack has 14 Å of amorphous InGaZn₄O₇ and 12 Å of amorphous HfO₂, with two abrupt interfaces and no hydrogen. Both glasses were melted and quenched together, with walls to keep their cations from mixing, on the learned potential NEP89, and then annealed on the learned potential PET-MAD, while a restraint kept the layers from polarising along the normal. This one was chosen from 10 that r²SCAN relaxed, by their energies, gaps, built-in fields and odd coordinations. r²SCAN aged it by keeping whichever of 560 local disturbances lowered it, and relaxed its atoms and its period at a fixed area. It is one model of many possible local structures.", "method": "Plane-wave PAW DFT in our DFT code, with waves that fade out about a cutoff of 510 eV and end at 561, the one k-point (¼, ¼, ¼) and 0.01 eV of Gaussian smearing. The meta-GGA r²SCAN and the screened hybrid HSE06 each relaxed all the atoms, at a fixed lattice. The learned potential PET-MAD, which knows no charge, relaxed 76 starts near this site and proposed 32 forms. Rough neutral single points, and then the relaxed states' orbitals, suggested which charges could be stable with the Fermi level between about -0.2 and 4.1 eV on HSE06's scale below. No charge past ±4 was tried, nor past ±2 in a cell that differs from the clean one only by an O atom or an added H. r²SCAN relaxed the likeliest forms, and some that were built by rule, with the charge +2, +1, 0, −1 or −2. In each charge that it held, it also relaxed any new form among the lowest two that another learned potential found from those forms and 32 or more distortions. That search had two rounds, whose starts and forms are counted together, repeats included. The second had more and other distortions, and handed up to twice as many forms to r²SCAN. HSE06 relaxed the lowest of them and further starts, with the charge +2, +1, 0, −1 or −2. Each charge's lowest state was then solved again, in every functional, with a free spin and a search for lower electronic states. A charge counts only if it stays at the defect. Its periodic images are removed by this study's own solution of Komsa and Pasquarello's model, with a Gaussian charge and a fitted dipole between layers of calculated permittivity, lined up at the far atoms. As a check, HSE06 relaxed each state again in a cell of twice the area, without that search. A layer's band edges are calculated apart, in the same functional on a k-mesh, and lined up by the potential at its inner atoms. They are the bulk material's, and lack a thin layer's confinement, though a monolayer's are those of the lone sheet. A crystal's have r²SCAN's shift from spin–orbit coupling, which nothing else has, and a glass's lie in the tails of its bands. No energy has vibrations or temperature.", "known_errors": "Against 10 measured levels of dangling bonds at Si and SiC under SiO₂, HSE06 was 0.58 eV off on average (28% of the gap). That failed our check, as it did no better between like cases than predicting no change. On Si its +1/0 levels were on average 0.31 eV too low (28%), and its 0/−1 levels 0.13 eV too high (12%). On SiC those of a C adatom over a second-layer C, which may not be the measured centre, were 2.01 eV too high (62%). Against 46 measured levels of main-group defects in bulk crystals, placed in the middle of such stacks' channels, HSE06 gave a value for 43, and was 0.13 eV off on average (7% of the gap). That missed our marks, but beat predicting no change between like cases. Against 24 measured levels of transition metals placed likewise, HSE06 was 0.18 eV off on average (13% of the gap). That passed our check. Against 9 measured levels in insulators, which are less surely assigned, HSE06 gave a value for 7, and was 0.54 eV off on average (8% of the insulator's calculated gap), mostly too low. That missed our marks, but beat predicting no change between like cases. Against 36 measured valence offsets at insulators, HSE06 was 0.73 eV off on average (36% of their size), mostly too low. That missed our marks, but beat predicting no change between like cases. HSE06's isotropic hyperfine couplings were a median of 22% from 9 measured ones. That missed our marks, but beat predicting no change between like cases. A 4×4 k-mesh moved r²SCAN's formation energies of seven defects by up to 0.03 eV (about 1%) in a stack on Si that is 12 Å wide, and a Si vacancy's by 0.18 eV (about 5%) in one of 11 Å. The search for forms had one round unless the method says two, and it can miss a lower one, above all in a glass. After one round, a harder search put some charge over 0.1 eV lower in r²SCAN in 18 of 70 random defects, by 0.55 eV on average (19% of those formation energies) and up to 1.3. After two, a third round did so in 8 of 50 others, by 0.47 eV on average (23% of those formation energies) and up to 1.0. A state with fewer than two unpaired electrons had our DFT code's light search for lower electronic states, and its standard one lowered none of 180 such states. In 139 defects, VASP's r²SCAN levels on the same structures differed by 0.02 eV on average (0.8% of the first layer's HSE06 gap).", "notes": ["In HSE06's charge −1 the added atom has displaced one of the stack's own, which leaves O126 as the interstitial. ", "In HSE06's charge −2 the added atom has pushed one of the stack's own over 2 Å away. The place given is the added atom's, and the trap may lie several Å from it.", "A cell of twice the area moves HSE06's energy of charge −2 by +0.18 eV, so the values aren't converged to better than that.", "The defect may have further levels in its own layer's wider gap, since a charge whose orbital lies in the bands of amorphous InGaZn₄O₇ can't be kept on it here.", "A level within about 1 eV of an edge of amorphous HfO₂ may be that of a carrier which the glass traps by itself, beside the defect.", "In charge −1 it lies 2.4 Å into the amorphous InGaZn₄O₇ from interface 2, amorphous InGaZn₄O₇ over amorphous HfO₂.", "At a level outside the gap of amorphous InGaZn₄O₇, one of the two charges would in time give its carrier to those bands. It stays at the defect here, since this thin cell's gap is wider or its own atoms hold it."], "conventions": "Edges, levels and orbitals count from each functional's own valence edge of amorphous InGaZn₄O₇, where that layer comes nearest to the defect. A formation energy has the Fermi level there, and exchanges atoms with O₂ molecules. Atoms keep their numbers in the clean stack. The near atoms' places count from the defect's centre, with z across the layers. Each is at its periodic image nearest that, so a bond may cross the cell's edge. An IAO charge is an atom's charge in our DFT code's intrinsic atomic orbitals. A distortion includes any shift of whole layers against each other, which so small a cell can exaggerate.", "band_edges_eV": {"HSE06": {"amorphous InGaZn₄O₇": {"valence": 0.0, "conduction": 2.47}, "amorphous HfO₂": {"valence": -0.01, "conduction": 5.54}}, "HISS": {"amorphous InGaZn₄O₇": {"valence": 0.0, "conduction": 3.4}, "amorphous HfO₂": {"valence": -0.05, "conduction": 6.31}}, "TASK": {"amorphous InGaZn₄O₇": {"valence": 0.0, "conduction": 2.25}, "amorphous HfO₂": {"valence": -0.2, "conduction": 5.12}}, "r²SCAN": {"amorphous InGaZn₄O₇": {"valence": 0.0, "conduction": 1.32}, "amorphous HfO₂": {"valence": -0.13, "conduction": 4.32}}}, "lowest held charges as the Fermi level rises through the gap of amorphous InGaZn₄O₇": {"HSE06": ["+2", "+1", "0", "−2"], "HISS": ["+2", "+1", "0", "−2"], "TASK": ["+2", "+1", "−2"], "r²SCAN": ["+1", "−2"]}, "charge_transition_levels": [{"charges": "+2/+1", "eV": {"HSE06": 0.95, "TASK": 0.42}, "against amorphous InGaZn₄O₇": {"in the gap": ["HSE06", "HISS", "TASK"]}, "in_HSE06": {"both_charges_can_be_the_lowest": true, "mass_weighted_distortion_angstrom_root_u": 6.7, "note": "The two charges differ in their bonds, so the distortion and any relaxation energy include that rebonding, which may have a barrier.", "from the edges of amorphous InGaZn₄O₇, eV": {"over_valence": 0.95, "under_conduction": 1.53}, "from the edges of amorphous HfO₂, eV": {"over_valence": 0.96, "under_conduction": 4.59}, "at the fixed atoms of charge +2": {"vertical_level_eV": 2.94, "relaxation_energy_eV": 1.99}, "eV in a cell of twice the area": 0.95}}, {"charges": "+1/0", "eV": {"HSE06": 1.72, "HISS": 2.03, "TASK": 1.11, "r²SCAN": 0.86}, "against amorphous InGaZn₄O₇": {"in the gap": ["HSE06", "HISS", "TASK", "r²SCAN"]}, "in_HSE06": {"both_charges_can_be_the_lowest": true, "mass_weighted_distortion_angstrom_root_u": 20.4, "note": "The two charges differ in their bonds, so the distortion and any relaxation energy include that rebonding, which may have a barrier.", "from the edges of amorphous InGaZn₄O₇, eV": {"over_valence": 1.72, "under_conduction": 0.75}, "from the edges of amorphous HfO₂, eV": {"over_valence": 1.73, "under_conduction": 3.82}, "at the fixed atoms of charge +1": {"vertical_level_eV": 3.29, "relaxation_energy_eV": 1.57}, "eV in a cell of twice the area": 1.76}}, {"charges": "+1/−2", "eV": {"HSE06": 1.74, "HISS": 2.18, "TASK": 0.78, "r²SCAN": 0.78}, "against amorphous InGaZn₄O₇": {"in the gap": ["HSE06", "HISS", "TASK", "r²SCAN"]}}, {"charges": "0/−1", "eV": {"r²SCAN": 1.29}, "against amorphous InGaZn₄O₇": {"over the conduction edge": ["HSE06"], "in the gap": ["HISS", "TASK", "r²SCAN"]}, "in_HSE06": {"both_charges_can_be_the_lowest": false, "mass_weighted_distortion_angstrom_root_u": 21.7, "note": "The two charges differ in their bonds, so the distortion and any relaxation energy include that rebonding, which may have a barrier.", "from the edges of amorphous InGaZn₄O₇, eV": {"under_conduction": -0.11}, "from the edges of amorphous HfO₂, eV": {"over_valence": 2.6, "under_conduction": 2.95}, "eV in a cell of twice the area": 2.58}}, {"charges": "0/−2", "eV": {"HSE06": 1.74, "HISS": 2.26, "TASK": 0.62, "r²SCAN": 0.74}, "against amorphous InGaZn₄O₇": {"in the gap": ["HSE06", "HISS", "TASK", "r²SCAN"]}, "in_HSE06": {"both_charges_can_be_the_lowest": true, "mass_weighted_distortion_angstrom_root_u": 17.6, "note": "The two charges differ in their bonds, so the distortion and any relaxation energy include that rebonding, which may have a barrier.", "from the edges of amorphous InGaZn₄O₇, eV": {"over_valence": 1.74, "under_conduction": 0.73}, "from the edges of amorphous HfO₂, eV": {"over_valence": 1.76, "under_conduction": 3.8}, "eV in a cell of twice the area": 1.81}}, {"charges": "−1/−2", "eV": {"r²SCAN": 0.2}, "against amorphous InGaZn₄O₇": {"in the gap": ["HSE06", "HISS", "r²SCAN"], "under the valence edge": ["TASK"]}, "in_HSE06": {"both_charges_can_be_the_lowest": false, "mass_weighted_distortion_angstrom_root_u": 22.2, "note": "The two charges differ in their bonds, so the distortion and any relaxation energy include that rebonding, which may have a barrier.", "from the edges of amorphous InGaZn₄O₇, eV": {"under_conduction": 1.57}, "from the edges of amorphous HfO₂, eV": {"over_valence": 0.91, "under_conduction": 4.64}, "at the fixed atoms of charge −1": {"vertical_level_eV": 2.76, "relaxation_energy_eV": 1.86}, "eV in a cell of twice the area": 1.04}}], "U = E(q+1) + E(q−1) − 2E(q), in eV, by q": {"+1": {"HSE06": 0.77, "HISS": 0.76, "TASK": 0.69}, "0": {"r²SCAN": 0.43}, "−1": {"r²SCAN": -1.09}}, "charge_states": [{"charge": "+2", "formation_energy_eV": {"HSE06": -1.93, "HISS": -2.68}, "in_HSE06": {"net_spin_moment_mu_B": 2, "atoms": [{"atom": "O264", "bonds_angstrom": {"O255": 1.195}, "iao_charge": 0.11}, {"atom": "O255", "bonds_angstrom": {"O264": 1.195, "Hf151": 2.442}, "bond_angles_degrees": [109.2], "iao_charge": 0.0, "iao_charge_in_the_clean_stack": -0.86}, {"atom": "Zn54", "bonds_angstrom": {"O260": 1.991, "O99": 2.041, "O206": 2.09, "O69": 2.115}, "bond_angles_degrees": [75.5, 78.2, 81.8, 111.4, 127.7, 146.2], "iao_charge": 1.51, "iao_charge_in_the_clean_stack": 1.54}, {"atom": "O94", "bonds_angstrom": {"Hf147": 1.932, "Hf171": 1.946}, "bond_angles_degrees": [135.4], "iao_charge": -0.69, "iao_charge_in_the_clean_stack": -0.71}, {"atom": "Hf178", "bonds_angstrom": {"O258": 2.03, "O194": 2.063, "O205": 2.097, "O229": 2.147, "O224": 2.187, "O72": 2.255, "O237": 2.26}, "iao_charge": 1.52, "iao_charge_in_the_clean_stack": 1.52}, {"atom": "Hf147", "bonds_angstrom": {"O94": 1.932, "O99": 2.103, "O224": 2.105, "O202": 2.199, "O69": 2.254, "O229": 2.268, "O242": 2.439}, "iao_charge": 1.5, "iao_charge_in_the_clean_stack": 1.51}], "new_bonds_angstrom": {"Ga3–O67": 2.18, "Hf151–O231": 2.5, "Hf171–O227": 2.43, "O255–O264": 1.19}, "broken_bonds_angstrom": {"Zn54–O255": 3.0, "O94–Hf178": 3.15, "Hf147–O255": 3.1}, "largest_move_of_a_host_atom_angstrom": {"within 5 Å": 0.91, "beyond": 0.5}, "hirshfeld_spins": {"O264": 0.99, "O255": 0.83}, "hyperfine_couplings_MHz": [{"atom": "O264", "isotope": "O-17", "isotropic": -42.8, "principal_values": [-93.4, -92.6, 57.7]}, {"atom": "O255", "isotope": "O-17", "isotropic": -41.4, "principal_values": [-85.4, -80.5, 41.8]}, {"atom": "O242", "isotope": "O-17", "isotropic": -5.0, "principal_values": [-9.6, -2.8, -2.5]}, {"atom": "O126", "isotope": "O-17", "isotropic": -2.4, "principal_values": [-7.4, 0.1, 0.3]}], "localised_orbitals": [{"eV": 2.1, "spin": "down", "filling": 0.0, "share_on_the_near_atoms": 0.97, "largest_shares": {"O264": 0.48, "O255": 0.39}}, {"eV": 2.33, "spin": "down", "filling": 0.0, "share_on_the_near_atoms": 0.96, "largest_shares": {"O264": 0.47, "O255": 0.41}}], "included_correction_for_periodic_images_eV": 0.14, "near_atoms_angstrom": {"O263": [-0.21, 0.06, -0.17], "In18": [0.49, 1.72], "Hf151": [-0.15, 1.31, -1.8], "Hf148": [-1.95, -1.09, -0.33], "O255": [1.88, 1.63, -0.48], "Zn30": [-1.52, 1.51, 1.53], "O197": [-0.68, -2.36, 1.0], "O126": [0.36, 1.11, 2.43], "O226": [-2.27, -0.29, 1.65], "O211": [0.77, -0.22, -2.8], "O264": [1.66, 2.4, 0.4], "O207": [-1.81, 0.37, -2.33], "O257": [2.25, -1.76, 0.99], "O214": [-1.51, -2.35, -1.95], "O260": [-0.02, 3.46, -1.49], "Zn45": [3.7, -0.48, 1.23], "O108": [3.34, -1.6, -1.71], "O242": [4.31, 0.74, -0.41], "O224": [3.41, 1.13, -3.38], "Zn54": [1.72, 4.42, -1.58], "O99": [3.5, 3.86, -0.75], "Hf147": [4.38, 2.5, -2.1], "O202": [-4.93, 2.73, -0.72], "O69": [2.88, 3.76, -3.22], "O229": [-5.12, 0.89, -2.65], "O206": [0.77, 5.37, -3.17], "O72": [3.4, -0.84, -5.3], "O237": [5.23, -1.43, -3.38], "O205": [-4.16, 1.45, -5.24], "Hf178": [5.1, 0.47, -4.61], "Hf171": [-4.12, 4.78], "O94": [-5.41, 3.31, -3.36], "O194": [4.15, 1.79, -5.87], "O258": [-5.09, -0.91, -5.86]}}, "change of HSE06's formation energy in a cell of twice the area, eV": 0.01}, {"charge": "+1", "formation_energy_eV": {"HSE06": -0.98, "HISS": -1.4, "r²SCAN": -0.23}, "in_HSE06": {"net_spin_moment_mu_B": 1, "atoms": [{"atom": "O264", "bonds_angstrom": {"O255": 1.307, "Hf151": 2.268}, "bond_angles_degrees": [68.5], "iao_charge": -0.18}, {"atom": "O255", "bonds_angstrom": {"O264": 1.307, "Hf151": 2.163, "Hf147": 2.406}, "bond_angles_degrees": [77.3, 125.2, 153.7], "iao_charge": -0.22, "iao_charge_in_the_clean_stack": -0.86}, {"atom": "Zn54", "bonds_angstrom": {"O260": 1.991, "O99": 2.041, "O69": 2.078, "O206": 2.117}, "bond_angles_degrees": [77.4, 77.7, 79.8, 113.8, 134.4, 144.1], "iao_charge": 1.52, "iao_charge_in_the_clean_stack": 1.54}, {"atom": "O94", "bonds_angstrom": {"Hf171": 1.92, "Hf147": 1.971}, "bond_angles_degrees": [135.6], "iao_charge": -0.7, "iao_charge_in_the_clean_stack": -0.71}, {"atom": "Hf178", "bonds_angstrom": {"O258": 2.041, "O194": 2.066, "O205": 2.094, "O224": 2.136, "O229": 2.147, "O72": 2.266, "O237": 2.274}, "iao_charge": 1.52, "iao_charge_in_the_clean_stack": 1.52}], "new_bonds_angstrom": {"Hf151–O231": 2.53, "Hf151–O264": 2.27, "Hf171–O227": 2.61, "O255–O264": 1.31}, "broken_bonds_angstrom": {"Zn54–O255": 2.64, "O94–Hf178": 3.11}, "largest_move_of_a_host_atom_angstrom": {"within 5 Å": 0.51, "beyond": 0.38}, "hirshfeld_spins": {"O264": 0.55, "O255": 0.4}, "hyperfine_couplings_MHz": [{"atom": "O264", "isotope": "O-17", "isotropic": -48.1, "principal_values": [-252.6, 51.2, 57.0]}, {"atom": "O255", "isotope": "O-17", "isotropic": -43.7, "principal_values": [-195.2, 29.5, 34.6]}, {"atom": "O69", "isotope": "O-17", "isotropic": -3.0, "principal_values": [-6.1, -1.5, -1.5]}, {"atom": "O263", "isotope": "O-17", "isotropic": -1.6, "principal_values": [-4.0, -0.5, -0.3]}], "localised_orbitals": [{"eV": 3.01, "spin": "down", "filling": 0.0, "share_on_the_near_atoms": 0.96, "largest_shares": {"O264": 0.52, "O255": 0.37}}], "included_correction_for_periodic_images_eV": 0.04, "near_atoms_angstrom": {"O263": [-0.2, -0.17], "In18": [0.5, -0.8, 1.71], "Hf151": [-0.01, 1.35, -1.67], "Hf148": [-1.09, -0.33], "O264": [1.58, 1.94], "Zn30": [-1.52, 1.52, 1.55], "O197": [-0.69, -2.36, 1.04], "O126": [0.35, 1.13, 2.41], "O226": [-2.29, -0.28, 1.66], "O207": [-1.76, 0.37, -2.27], "O211": [0.76, -0.22, -2.82], "O257": [2.26, -1.76, 0.99], "O255": [2.09, 1.73, -1.34], "O214": [-1.54, -2.37, -1.93], "O260": [-0.09, 3.53, -1.52], "Zn45": [3.71, -0.47, 1.2], "O108": [3.35, -1.6, -1.73], "Zn54": [1.72, 4.34, -1.57], "O224": [3.42, 1.07, -3.43], "O99": [3.52, -0.72], "Hf147": [4.3, 2.42, -2.03], "O69": [2.86, 3.75, -3.21], "O229": [-5.1, 0.88, -2.66], "O206": [0.8, 5.39, -3.16], "O72": [3.4, -0.85, -5.32], "O237": [5.24, -1.45, -3.42], "O205": [-4.16, -5.25], "Hf178": [5.1, 0.48, -4.62], "Hf171": [-4.23, 4.72, -3.29], "O94": [5.49, 3.28, -3.34], "O194": [4.14, 1.81, -5.88], "O258": [-5.09, -5.89]}}, "change of HSE06's formation energy in a cell of twice the area, eV": 0.01, "higher_forms_without_the_electronic_search": {"r²SCAN": [{"eV_higher": 0.83, "net_spin_moment_mu_B": 1, "new_bonds_angstrom": {"In18–O264": 2.31, "Zn30–O263": 2.14, "Zn60–O74": 2.13, "Hf148–O264": 2.45, "O263–O264": 1.36}, "broken_bonds_angstrom": {"In18–O263": 3.08, "Zn30–O126": 2.81, "Zn60–O223": 2.66, "Hf148–O263": 3.13, "Hf166–O207": 2.83}}, {"eV_higher": 1.61, "net_spin_moment_mu_B": 1, "new_bonds_angstrom": {"In18–O226": 2.37, "In18–O264": 2.14, "Hf183–O264": 2.22}, "broken_bonds_angstrom": {"In18–O257": 3.09}}]}}, {"charge": "0", "formation_energy_eV": {"HSE06": 0.74, "HISS": 0.63, "r²SCAN": 0.63}, "in_HSE06": {"net_spin_moment_mu_B": 0, "atoms": [{"atom": "O264", "bonds_angstrom": {"O263": 1.451, "In18": 2.173, "Hf148": 2.272, "Hf151": 2.302}, "bond_angles_degrees": [65.8, 97.5, 104.4, 106.6, 108.5, 158.1], "iao_charge": -0.44}, {"atom": "In18", "bonds_angstrom": {"O126": 2.019, "O197": 2.057, "O257": 2.122, "O264": 2.173, "O252": 2.231}, "iao_charge": 1.07, "iao_charge_in_the_clean_stack": 1.07}, {"atom": "O263", "bonds_angstrom": {"O264": 1.451, "Zn30": 2.038, "Hf151": 2.159}, "bond_angles_degrees": [76.5, 112.3, 135.2], "iao_charge": -0.56, "iao_charge_in_the_clean_stack": -0.84}, {"atom": "Zn30", "bonds_angstrom": {"O134": 1.873, "O226": 1.935, "O231": 1.935, "O263": 2.038}, "bond_angles_degrees": [94.2, 94.2, 104.3, 118.6, 121.0, 121.7], "iao_charge": 1.49, "iao_charge_in_the_clean_stack": 1.5}, {"atom": "O126", "bonds_angstrom": {"Ga2": 1.825, "In18": 2.019, "Zn65": 2.038}, "bond_angles_degrees": [93.2, 107.4, 139.1], "iao_charge": -0.97, "iao_charge_in_the_clean_stack": -0.95}, {"atom": "Zn65", "bonds_angstrom": {"O74": 1.927, "O215": 2.018, "O222": 2.034, "O126": 2.038}, "bond_angles_degrees": [81.0, 92.9, 107.7, 109.5, 121.7, 147.4], "iao_charge": 1.5, "iao_charge_in_the_clean_stack": 1.48}, {"atom": "O221", "bonds_angstrom": {"Ga8": 1.843, "Ga1": 1.871, "Zn23": 2.0}, "bond_angles_degrees": [98.6, 117.2, 131.3], "iao_charge": -0.93, "iao_charge_in_the_clean_stack": -0.97}, {"atom": "O119", "bonds_angstrom": {"Hf165": 2.023, "Hf152": 2.055, "Hf180": 2.092}, "bond_angles_degrees": [97.4, 125.3, 137.1], "iao_charge": -0.76, "iao_charge_in_the_clean_stack": -0.77}], "new_bonds_angstrom": {"Ga3–O67": 2.16, "In18–O264": 2.17, "Zn30–O263": 2.04, "Zn65–O126": 2.04, "Hf148–O264": 2.27, "Hf151–O264": 2.3, "O263–O264": 1.45}, "broken_bonds_angstrom": {"In18–O263": 2.94, "Zn30–O126": 3.62, "Zn65–O221": 2.92, "O119–Hf171": 3.05, "Hf147–O229": 2.83, "Hf148–O263": 3.06}, "largest_move_of_a_host_atom_angstrom": {"within 5 Å": 1.29, "beyond": 0.55}, "included_correction_for_periodic_images_eV": -0.01, "near_atoms_angstrom": {"O264": [0.0, 0.0, 0.0], "O263": [-0.25, 1.4, 0.29], "In18": [0.51, -0.94, 1.89], "Hf148": [-1.99, -1.04, -0.32], "Hf151": [0.21, 1.39, -1.82], "O207": [-1.77, 0.54, -1.9], "O197": [-0.8, -2.31, 1.1], "O226": [-2.27, -0.22, 1.62], "Zn30": [-1.94, 1.67, 1.4], "O211": [0.78, -0.28, -2.86], "O257": [2.27, -1.78, 1.03], "O255": [1.98], "O214": [-1.37, -2.22], "O126": [1.08, 0.59, 3.07], "O260": [-0.45, 3.46, -1.48], "Zn45": [3.66, -0.4, 1.2], "O108": [-1.61], "O231": [-2.84, 2.7], "O252": [-0.53, -1.44, 3.8], "Ga2": [2.08, 2.11, 2.97], "O134": [-1.87, 2.82, 2.88], "Zn65": [2.2, -0.19, 4.58], "O222": [2.72, -2.08, 4.05], "Hf180": [-3.64, -4.04, -1.01], "O215": [2.76, 1.75, 4.74], "O119": [-3.94, -3.75, -3.06], "Zn23": [4.69, 1.55, 3.88], "O74": [1.41, -0.76, 6.24], "Hf165": [-2.81, -3.8, -4.74], "Hf152": [5.02, -3.53, -3.0], "Ga1": [-4.65, -1.22, 5.31], "O221": [5.04, 0.12, 5.23], "Ga8": [4.75, 1.11, 6.76]}}, "change of HSE06's formation energy in a cell of twice the area, eV": 0.05, "higher_forms_without_the_electronic_search": {"HSE06": [{"eV_higher": 0.21, "net_spin_moment_mu_B": 0, "new_bonds_angstrom": {"Zn54–O264": 2.16, "Hf151–O264": 2.15}, "broken_bonds_angstrom": {"Zn54–O255": 2.44}}], "r²SCAN": [{"eV_higher": 0.14, "net_spin_moment_mu_B": 0, "new_bonds_angstrom": {"Zn54–O264": 2.17, "Hf151–O264": 2.16, "O255–O264": 1.49}, "broken_bonds_angstrom": {"Zn54–O255": 2.42}}, {"eV_higher": 0.17, "net_spin_moment_mu_B": 0, "new_bonds_angstrom": {"Zn30–O263": 2.09, "Zn51–O93": 2.1, "Zn54–O120": 2.09, "Zn65–O126": 2.06, "Hf148–O264": 2.47, "Hf160–O264": 2.52, "Hf171–O202": 2.76, "Hf180–O214": 2.45, "Hf183–O264": 2.18, "O197–O264": 1.49}, "broken_bonds_angstrom": {"Zn30–O126": 3.46, "Zn51–O197": 2.88, "Zn54–O255": 2.54, "Zn65–O221": 2.9, "Hf147–O229": 3.02}}, {"eV_higher": 0.44, "net_spin_moment_mu_B": 0, "new_bonds_angstrom": {"Zn65–O126": 2.05, "Hf148–O264": 2.23, "Hf151–O264": 2.15, "O263–O264": 1.5}, "broken_bonds_angstrom": {"Zn30–O126": 3.88, "Zn65–O221": 2.8, "O119–Hf171": 2.98}}, {"eV_higher": 0.57, "net_spin_moment_mu_B": 0, "new_bonds_angstrom": {"Zn45–O264": 2.09, "O108–Hf152": 2.61, "Hf183–O264": 2.12, "O257–O264": 1.52}, "broken_bonds_angstrom": {"Hf183–O257": 3.17}}, {"eV_higher": 0.68, "net_spin_moment_mu_B": 0, "new_bonds_angstrom": {"Ga2–O263": 2.01, "In18–O264": 2.12, "Zn30–O263": 2.05, "Zn45–O126": 1.95, "Zn51–O93": 2.14, "Zn52–O263": 2.24, "Zn65–O126": 2.06, "Hf148–O264": 2.06, "Hf151–O264": 2.13, "Hf179–O198": 2.65, "O188–O197": 1.49}, "broken_bonds_angstrom": {"In18–O197": 2.87, "Zn30–O126": 4.46, "Zn42–O188": 2.41, "Zn45–O249": 3.4, "Hf148–O263": 4.3, "Hf151–O263": 4.64}}, {"eV_higher": 0.81, "net_spin_moment_mu_B": 0, "new_bonds_angstrom": {"In18–O226": 2.48, "In18–O264": 2.07, "Zn45–O264": 1.87, "O257–O264": 1.44}, "broken_bonds_angstrom": {"In18–O257": 2.94, "Zn45–O257": 2.55}}, {"net_spin_moment_mu_B": 0, "new_bonds_angstrom": {"O108–O264": 1.48, "O133–Hf144": 2.68, "Hf146–O264": 2.27, "Hf183–O264": 2.15}, "broken_bonds_angstrom": {"O135–Hf166": 3.03, "Hf146–O237": 3.17}}, {"eV_higher": 1.17, "net_spin_moment_mu_B": 2, "new_bonds_angstrom": {"In18–O264": 2.13, "Zn30–O263": 1.95, "Zn65–O126": 2.03, "Hf148–O264": 2.16, "Hf151–O264": 2.11}, "broken_bonds_angstrom": {"In18–O263": 2.87, "Zn30–O126": 3.47, "Zn51–O226": 2.42, "Zn65–O221": 2.96, "Hf148–O263": 3.48}}]}}, {"charge": "−1", "formation_energy_eV": {"r²SCAN": 1.92}, "in_HSE06": {"net_spin_moment_mu_B": 1, "atoms": [{"atom": "O264", "bonds_angstrom": {"Hf148": 2.073, "Hf151": 2.08, "In18": 2.129}, "bond_angles_degrees": [103.1, 109.2, 147.7], "iao_charge": -0.81}, {"atom": "O197", "bonds_angstrom": {"Zn58": 2.013, "Zn51": 2.095, "Hf148": 2.244, "In18": 2.39}, "bond_angles_degrees": [85.2, 90.4, 97.5, 103.4, 117.3, 146.3], "iao_charge_in_the_clean_stack": -1.1}, {"atom": "O188", "bonds_angstrom": {"Hf180": 2.045, "Hf148": 2.074, "Zn42": 2.107}, "bond_angles_degrees": [93.1, 117.6, 136.0], "iao_charge": -0.78, "iao_charge_in_the_clean_stack": -0.91}, {"atom": "Zn30", "bonds_angstrom": {"O134": 1.949, "O231": 1.959, "O263": 1.978, "O226": 1.981}, "bond_angles_degrees": [93.7, 98.0, 101.3, 102.9, 131.3, 135.6], "iao_charge": 1.48, "iao_charge_in_the_clean_stack": 1.5}, {"atom": "O126", "bonds_angstrom": {"Zn45": 1.929, "Zn65": 1.995, "In18": 2.09, "Ga2": 2.14}, "bond_angles_degrees": [94.2, 95.2, 99.1, 111.6, 125.1, 127.9], "iao_charge": -1.1, "iao_charge_in_the_clean_stack": -0.95}, {"atom": "Zn45", "bonds_angstrom": {"O126": 1.929, "O198": 1.996, "O257": 2.059, "O242": 2.081}, "bond_angles_degrees": [83.5, 84.4, 116.3, 121.6, 122.9, 133.2], "iao_charge": 1.5, "iao_charge_in_the_clean_stack": 1.5}, {"atom": "O249", "bonds_angstrom": {"Ga2": 1.845, "Zn23": 1.945, "In17": 2.015}, "bond_angles_degrees": [95.2, 97.9, 156.3], "iao_charge": -0.99, "iao_charge_in_the_clean_stack": -1.04}, {"atom": "Hf148", "bonds_angstrom": {"O209": 2.065, "O264": 2.073, "O188": 2.074, "O214": 2.12, "O226": 2.201, "O207": 2.201, "O197": 2.244}, "iao_charge": 1.5, "iao_charge_in_the_clean_stack": 1.52}], "new_bonds_angstrom": {"Ga2–O263": 1.89, "In18–O264": 2.13, "Zn30–O263": 1.98, "Zn45–O126": 1.93, "Zn65–O126": 1.99, "Hf148–O264": 2.07, "Hf151–O264": 2.08, "Hf179–O198": 2.58}, "broken_bonds_angstrom": {"Zn30–O126": 4.48, "Zn45–O249": 3.21, "Hf148–O263": 4.19, "Hf151–O263": 4.33}, "largest_move_of_a_host_atom_angstrom": {"within 5 Å": 2.93, "beyond": 0.47}, "hirshfeld_spins": {"O197": 0.55, "O188": 0.33}, "hyperfine_couplings_MHz": [{"atom": "O197", "isotope": "O-17", "isotropic": -64.0, "principal_values": [-253.6, 30.7, 31.1]}, {"atom": "O188", "isotope": "O-17", "isotropic": -76.3, "principal_values": [-193.2, -18.1, -17.7]}, {"atom": "In18", "isotope": "In-115", "isotropic": -113.0, "principal_values": [-118.8, -117.2, -102.8]}, {"atom": "O257", "isotope": "O-17", "isotropic": -7.4, "principal_values": [-18.8, -1.8, -1.6]}], "localised_orbitals": [{"eV": 2.47, "spin": "down", "filling": 0.0, "share_on_the_near_atoms": 0.57, "largest_shares": {"O197": 0.47, "O188": 0.28}}], "included_correction_for_periodic_images_eV": -0.01, "near_atoms_angstrom": {"O264": [-0.08, 0.14, -0.12], "In18": [0.54, -0.55, 1.79], "Hf148": [-1.83, -0.91, -0.45], "Hf151": [0.35, 1.31, -1.79], "O197": [-0.8, -2.33, 0.94], "O207": [-1.66, 0.39, -2.22], "O226": [-2.32, -0.21, 1.58], "O263": [0.01, 1.4, 2.52], "Zn30": [-1.73, 1.68, 1.62], "O257": [2.07, -1.94, 0.89], "O211": [0.88, -0.33, -2.87], "O255": [2.12, 1.93, -1.33], "O231": [-2.3, 2.36, -0.13], "O214": [-1.41, -2.33], "O126": [2.36, 0.12], "O260": [-0.23, 3.38, -1.49], "Zn45": [3.55, -0.55, 1.22], "O209": [-3.74, -0.74], "O188": [-2.87, -2.54, 0.29], "Zn51": [-2.0, -1.99, 2.62], "Ga2": [1.71, 2.13, 2.9], "O108": [3.37, -1.6, -1.65], "O242": [4.29, 0.69, -0.27], "Zn58": [-0.13, -4.21, 1.22], "O134": [-2.41, 3.23, 2.58], "O249": [3.42, 2.48, 2.3], "Zn65": [2.5, -0.29, 4.54], "Hf180": [-3.43, -3.99, -1.04], "Zn42": [-4.57, -2.83, 1.5], "In17": [4.98, 2.39, 1.03], "O198": [5.42, -1.24, 1.26], "Zn23": [4.31, 1.76]}}, "change of HSE06's formation energy in a cell of twice the area, eV": 0.04, "higher_forms_without_the_electronic_search": {"r²SCAN": [{"net_spin_moment_mu_B": 1, "new_bonds_angstrom": {"Ga2–O263": 1.99, "In18–O264": 2.16, "Zn27–O263": 2.06, "Zn30–O263": 2.05, "Hf148–O264": 2.15, "Hf151–O264": 2.08}, "broken_bonds_angstrom": {"In18–O263": 3.31, "Zn30–O126": 3.41, "Zn65–O221": 2.71, "Hf148–O263": 4.51, "Hf151–O263": 3.44}}, {"eV_higher": 0.23, "net_spin_moment_mu_B": 1, "new_bonds_angstrom": {"Zn30–O263": 2.1, "Zn54–O120": 2.08, "Zn65–O126": 2.04, "O133–Hf144": 2.72, "Hf148–O264": 2.37, "Hf160–O264": 2.31, "Hf171–O202": 2.77, "Hf180–O214": 2.3, "Hf183–O264": 2.17}, "broken_bonds_angstrom": {"Zn30–O126": 3.47, "Zn54–O255": 2.65, "Zn65–O221": 2.92, "Hf147–O229": 3.05}}]}}, {"charge": "−2", "formation_energy_eV": {"HSE06": 4.23, "HISS": 5.15, "r²SCAN": 2.12}, "in_HSE06": {"net_spin_moment_mu_B": 0, "atoms": [{"atom": "O264", "bonds_angstrom": {"Hf151": 2.016, "Hf148": 2.083, "In18": 2.105}, "bond_angles_degrees": [99.7, 113.1, 136.2], "iao_charge": -0.79}, {"atom": "Ga2", "bonds_angstrom": {"O121": 1.823, "O263": 1.858, "O126": 1.864, "O249": 1.909}, "bond_angles_degrees": [91.1, 99.3, 103.1, 115.5, 119.1, 128.1], "iao_charge": 1.01, "iao_charge_in_the_clean_stack": 1.0}, {"atom": "O215", "bonds_angstrom": {"Zn65": 1.937, "Zn63": 1.946, "Ga8": 2.025, "Zn23": 2.031}, "bond_angles_degrees": [86.6, 94.9, 96.4, 114.5, 126.1, 131.1], "iao_charge": -1.23, "iao_charge_in_the_clean_stack": -1.18}, {"atom": "In18", "bonds_angstrom": {"O126": 2.056, "O197": 2.067, "O264": 2.105, "O257": 2.166, "O252": 2.276}, "iao_charge": 1.05, "iao_charge_in_the_clean_stack": 1.07}, {"atom": "O263", "bonds_angstrom": {"Ga2": 1.858, "Zn30": 2.036, "Hf151": 2.191}, "bond_angles_degrees": [101.7, 115.4, 133.5], "iao_charge": -0.99, "iao_charge_in_the_clean_stack": -0.84}, {"atom": "Zn30", "bonds_angstrom": {"O134": 1.898, "O226": 1.935, "O231": 1.955, "O263": 2.036}, "bond_angles_degrees": [96.4, 103.9, 107.8, 109.0, 115.9, 120.6], "iao_charge": 1.49, "iao_charge_in_the_clean_stack": 1.5}, {"atom": "O126", "bonds_angstrom": {"Ga2": 1.864, "Zn65": 1.961, "In18": 2.056}, "bond_angles_degrees": [109.7, 112.4, 122.5], "iao_charge": -1.0, "iao_charge_in_the_clean_stack": -0.95}, {"atom": "Zn51", "bonds_angstrom": {"O193": 1.889, "O252": 1.958, "O197": 2.0, "O93": 2.187}, "bond_angles_degrees": [87.6, 89.0, 89.0, 113.4, 143.7, 144.4], "iao_charge": 1.48, "iao_charge_in_the_clean_stack": 1.48}], "new_bonds_angstrom": {"Ga2–O263": 1.86, "Ga3–O67": 2.12, "Ga8–O215": 2.03, "In18–O264": 2.11, "Zn30–O263": 2.04, "Zn51–O93": 2.19, "Hf148–O264": 2.08, "Hf151–O264": 2.02}, "broken_bonds_angstrom": {"Ga2–O215": 3.46, "In18–O263": 3.2, "Zn51–O226": 2.5, "Zn65–O221": 3.07, "O70–Hf151": 3.19, "Hf148–O263": 4.05}, "largest_move_of_a_host_atom_angstrom": {"within 5 Å": 2.16, "beyond": 0.85}, "included_correction_for_periodic_images_eV": 0.05, "near_atoms_angstrom": {"O264": [-0.01, -0.38, -0.09], "Hf151": [0.28, 1.26, -1.23], "In18": [0.46, -0.96, 1.88], "O263": [0.33, 2.05, 0.81], "Hf148": [-1.95, -1.13, -0.22], "O207": [-1.65, 0.45, -2.01], "Zn30": [-1.57, 1.45], "O226": [-2.22, -0.13, 1.62], "O197": [-0.89, -2.42], "O211": [0.8, -2.78], "O257": [2.28, -1.8, 1.05], "O255": [2.1, 1.89, -1.4], "O126": [1.1, 0.56, 3.1], "O214": [-1.5, -2.32, -1.89], "Ga2": [1.63, 2.07, 2.15], "O231": [-2.47, 2.5, -0.09], "O260": [-0.32, 3.32, -1.59], "Zn45": [3.69, -0.45, 1.2], "O108": [3.32, -1.51], "O252": [-0.52, -1.44], "Zn51": [-2.04, -2.25, 2.93], "O249": [3.42, 1.43, 2.05], "O134": [-1.98, 2.86, 2.88], "O121": [1.42, 3.72, 2.9], "Zn65": [2.16, -0.17, 4.58], "O93": [-3.34, -0.89, 4.04], "O193": [-3.38, -3.57, 3.03], "Zn23": [4.44, 1.55, 3.82], "O215": [3.01, 1.43, 5.26], "Zn63": [2.16, 2.81, 6.34], "Ga8": [4.52, 1.09, 6.57]}}, "change of HSE06's formation energy in a cell of twice the area, eV": 0.18, "higher_forms_without_the_electronic_search": {"HSE06": [{"eV_higher": 0.21, "net_spin_moment_mu_B": 0, "new_bonds_angstrom": {"Ga2–O263": 1.88, "In18–O264": 2.17, "Zn30–O263": 1.97, "Zn45–O126": 1.94, "Zn65–O126": 1.98, "Hf148–O264": 2.11, "Hf151–O264": 2.03, "Hf179–O198": 2.55}, "broken_bonds_angstrom": {"Zn30–O126": 4.47, "Zn45–O249": 3.12, "Hf148–O263": 4.16, "Hf151–O263": 4.29}}], "r²SCAN": [{"eV_higher": 0.19, "net_spin_moment_mu_B": 0, "new_bonds_angstrom": {"Ga2–O263": 1.89, "In18–O264": 2.17, "Zn30–O263": 1.97, "Zn45–O126": 1.93, "Zn65–O126": 1.99, "Hf148–O264": 2.11, "Hf151–O264": 2.03, "Hf179–O198": 2.53}, "broken_bonds_angstrom": {"Ga3–O67": 2.87, "Zn30–O126": 4.47, "Zn45–O249": 3.2, "Hf148–O263": 4.17, "Hf151–O263": 4.33}}, {"eV_higher": 0.53, "net_spin_moment_mu_B": 0, "new_bonds_angstrom": {"Ga2–O263": 2.04, "In18–O264": 2.07, "Zn30–O263": 2.03, "Zn43–O252": 2.04, "Zn51–O93": 2.2, "Zn65–O126": 2.02, "Hf148–O264": 2.06, "Hf151–O264": 2.05}, "broken_bonds_angstrom": {"In18–O252": 3.45, "Zn30–O126": 3.17, "Zn43–O79": 2.94, "Zn51–O226": 2.61, "Zn65–O221": 3.01, "O70–Hf151": 3.11, "Hf148–O263": 3.84}}, {"eV_higher": 0.92, "net_spin_moment_mu_B": 0, "new_bonds_angstrom": {"In18–O264": 2.35, "Zn30–O263": 1.95, "Zn51–O93": 2.26, "Zn65–O126": 1.98, "O133–Hf166": 2.57, "Hf148–O264": 2.23, "Hf151–O264": 2.16, "Hf183–O264": 2.17}, "broken_bonds_angstrom": {"Zn30–O126": 3.41, "Zn65–O221": 2.97, "O70–Hf151": 3.17, "Hf148–O263": 3.42, "Hf166–O207": 2.87, "Hf183–O186": 2.97}}]}}], "to_add_to_HSE06's_formation_energies_eV": {"with O from amorphous HfO₂ that is in equilibrium with the element Hf": 5.2}, "charges_tried_and_not_held": {"r²SCAN": {"+2": "a hole lay in the stack's own filled states, wholly or in part"}}, "agreement_of_the_functionals": {"formation_energies_of_one_sign": "5 of 5"}, "run_times": ["r²SCAN relaxation in our DFT code, 38 runs (263 to 264 atoms): 108 to 2,402 s each on 16 vCPUs (AMD EPYC, AMD EPYC 9755, Intel Xeon, Intel Xeon 6975P-C, Intel Xeon Platinum 8175M, Intel Xeon Platinum 8488C).", "search of the defect's forms with the learned potential PET-MAD, 2 runs (264 atoms): 637 to 726 s each on 16 vCPUs (AMD EPYC).", "r²SCAN single point with a search for lower states in our DFT code, 6 runs (263 to 264 atoms): 173 to 385 s each on 32 vCPUs (AMD EPYC, AMD EPYC 9755, Intel Xeon).", "r²SCAN rough single points on the proposed forms in our DFT code, 5 runs (264 atoms): 233 to 430 s each on 16 vCPUs (Intel Xeon, Intel Xeon 6975P-C).", "relaxations with a learned potential, and not DFT, 8 runs (264 atoms): 8 to 15 s each on one shared H100.", "HSE06 relaxation in our DFT code, 2 runs (263 to 526 atoms): 42 to 44 s each on one H200.", "HSE06 single point with a search for lower states in our DFT code (263 atoms): 1,211 s on 32 vCPUs (AMD EPYC).", "HSE06 relaxation in our DFT code, 7 runs (264 atoms): 360 to 2,020 s each on 32 vCPUs (AMD EPYC, Intel Xeon).", "HSE06 relaxation in our DFT code, 7 runs (264 to 527 atoms): 66 to 220 s each on one H100.", "HSE06 single point with a search for lower states in our DFT code, 10 runs (264 atoms): 62 to 211 s each on one H100.", "HISS single point with a search for lower states in our DFT code, 5 runs (264 atoms): 88 to 216 s each on one H100.", "HISS single point with a search for lower states in our DFT code (263 atoms): 1,617 s on 32 vCPUs (AMD EPYC).", "TASK single point with a search for lower states in our DFT code, 5 runs (264 atoms): 20 to 65 s each on one H100.", "TASK single point with a search for lower states in our DFT code (263 atoms): 174 s on 32 vCPUs (AMD EPYC).", "r²SCAN relaxation in our DFT code (263 atoms): 29 s on one H100."]}